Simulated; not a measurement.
{"formula": "BaSrRh2N2", "space_group": "P-4m2", "property": "relaxed structure and formation energy", "method": {"name": "r²SCAN", "program": "dft", "known_error": "On compounds other than oxides and halides in our tests, it missed measured formation enthalpies by 0.06 eV per atom and volumes by 1.6% on average. Its competing phases and elements may have used any of our builds. Put on one zero, their energies agreed within 0.13 meV per atom in nine of ten, but about one magnetic run in fifty ended in another state."}, "notes": ["A learned potential took the relaxation's first steps, and DFT finished it. No distortion of lower symmetry was looked for, except any that an order of spins or orbitals brings, so the crystal may be unstable against one.", "The hull is built from a list of measured and predicted phases of these elements, in the same method. Most of those were relaxed by a learned potential and then loosely by DFT, which in a few left the potential's cell as it was.", "In our tests the cohesive energies of 22 transition metals missed by 0.4 eV per atom on average, and a compound carries its elements' errors in proportion.", "The states at the Fermi level are averaged over about 0.1 eV.", "The formation energy is relative to bcc Ba, fcc Sr (ferromagnetic in r²SCAN, unlike the real metal; the moments lower that metal by about 8 meV per Sr atom), fcc Rh and N₂ molecules.", "Our list of phases has no other structure of this formula, so none was compared."], "values": {"formation_energy_eV_per_atom": -0.621, "energy_above_hull_meV_per_atom": 15, "cohesive_energy_eV_per_atom": 4.67, "band_gap_eV": 0.0, "states_at_fermi_level_per_eV_per_atom": 0.36, "unenhanced_sommerfeld_coefficient_mJ_per_K2_per_mol_of_atoms": 0.84, "density_g_per_cm3": 6.52, "volume_Å3_per_atom": 19.49, "magnetic_order": "none", "dimensions_of_bonding": 3, "is_polar": false, "nearest_neighbours_Å": {"Rh–N": 1.89, "Sr–N": 2.69, "Ba–N": 2.88}, "neighbours": {"Ba": "4 N at 2.88 Å and 8 Rh at 3.45 Å", "Sr": "4 N at 2.69 Å and 8 Rh at 3.29 Å", "Rh": "2 N at 1.89 Å (180° apart), 4 Sr at 3.29 Å and 4 Ba at 3.45 Å", "N": "2 Rh at 1.89 Å (180° apart), 2 Sr at 2.69 Å and 2 Ba at 2.88 Å [NRh₂Sr₂Ba₂ octahedron, angles 82 to 94°]"}, "shortest_distances_of_other_pairs_Å": {"Ba–Ba": 3.78, "Sr–Sr": 3.78, "Rh–Rh": 3.78}, "lowest_mixture_of_other_formulas": [{"formula": "BaRhN", "space_group": "P4/mmm", "share_of_atoms": 0.5, "formation_energy_eV_per_atom": -0.614, "structure_is_from": "our own calculations"}, {"formula": "SrRhN", "space_group": "P4_2/mmc", "share_of_atoms": 0.5, "formation_energy_eV_per_atom": -0.658, "structure_is_from": "Alexandria"}], "energy_above_that_mixture_meV_per_atom": 15}, "structure": {"cell": {"a": 3.781, "c": 8.177}, "sites": [["Ba", "1a", 0, 0, 0], ["Sr", "1d", 0, 0, 0.5], ["Rh", "2f", 0.5, 0.5, 0.2664], ["N", "2g", 0, 0.5, 0.2654]], "relaxed_in": "r²SCAN", "before_relaxation": {"source": "a calculated one from the Open Quantum Materials Database", "space_group": "P-4m2", "cell": {"a": 3.814, "c": 8.126}, "sites": [["Ba", "1a", 0, 0, 0], ["Sr", "1d", 0, 0, 0.5], ["Rh", "2f", 0.5, 0.5, 0.2676], ["N", "2g", 0, 0.5, 0.2672]]}}, "notes_on_the_results": {"notes": ["Through its 4 N, Ba shares edges with 2 Sr, and corners with 4 Ba (Ba–N–Ba 82°) and 4 Sr. Through its 4 N, Sr shares edges with 2 Ba, and corners with 4 Ba and 4 Sr (Sr–N–Sr 89°). That count leaves out Rh.", "No lower state came from starting with parallel spins."]}, "run_times": {"relaxation_and_ground_state": ["The learned potential PET-MAD, first guess at the structure, which DFT may not use (6 atoms): 15 s on 4 vCPUs (AMD EPYC).", "r²SCAN single point, 5 runs (6 atoms): from 6 s (294 k-points, light settings) to 14 s (726 k-points) on 4 vCPUs (AMD EPYC), summing to 47 s.", "r²SCAN relaxation (6 atoms, 294 k-points, 5 steps): 16 s on 4 vCPUs (AMD EPYC).", "r²SCAN relaxation (6 atoms, 726 k-points, 4 steps): 11 s on 16 vCPUs (AMD EPYC).", "r²SCAN single point with band energies (6 atoms, 384 k-points, bands at 175 k-points): 18 s on 4 vCPUs (AMD EPYC).", "Together these used 9.3 vCPU-minutes."]}}